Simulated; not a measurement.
{"formula": "CrNiAl2", "space_group": "P4/mmm", "property": "orbital make-up of the electronic states", "method": {"name": "r²SCAN, with Löwdin's projections of the states", "program": "our DFT code", "known_error": "In our tests on 61 crystals, our DFT code and VASP agreed within 0.05 eV on a centre and 1 point on a share nine times in ten, but another choice of orbitals often changes a share by 10 to 60% of itself, and typically moves a centre by 0.1 eV, or by 0.3 for an early metal's d and 0.7 for a metal's p."}, "notes": ["Our DFT code projects the states on free atoms' orbitals, made orthogonal by Löwdin's method, and our own script averages over energy, so counts and shares are approximate.", "A shell's centre is the mean energy of the middle 80% of its filled states, over all its element's atoms, and its marks are the means around their 10% and 90% points. Its count includes its share of the bonds, so a formally empty shell has one too.", "Energies are from the Fermi level, and states are counted down to −12 eV, or −17 for Cr 3d and Al 3p. A shell may have gaps between its marks, so its centre is a mean and needn't be a level. Weight in a distant band can pull a mark far out, and the centre too.", "Densities of states are of both spins, and are converged to about 5%, except beside narrow peaks and in dips. Those at the Fermi level are averaged over about 0.1 eV, so beside a steep edge they take in its tail.", "The rest of the states lies in shells that aren't named, such as most elements' outer s, or in no orbital, as between the atoms. Most metals' empty p shells aren't projected on, so their neighbours' counts and shares take in part of that weight.", "The remaining notes are on the crystal's structure and ground state.", "r²SCAN puts the magnetic metals Cr, Fe and Co too low in energy beside many of their compounds, so one that has been made can seem unstable, most of all where that element is among its competing phases.", "r²SCAN can give a metal moments that are too large, or that the real one lacks, and can choose the wrong order."], "caution": "The crystal's structure or ground state is in some doubt; see the notes after the results.", "values": {"filled_shells": {"Cr 3d": {"electrons_per_atom": 5.3, "centre_eV": -2.3, "lower_mark_eV": -4.7, "upper_mark_eV": -0.7}, "Ni 3d": {"electrons_per_atom": 8.9, "centre_eV": -2.31, "lower_mark_eV": -3.8, "upper_mark_eV": -1.2}, "Al 3p": {"electrons_per_atom": 2.3, "centre_eV": -4.1, "lower_mark_eV": -7.9, "upper_mark_eV": -1.2}}, "states_at_the_fermi_level_per_eV_per_atom": 0.4, "mean_states_per_eV_per_atom_in_ranges_from_the_fermi_level": {"−1.5 to 0 eV": 0.59, "−0.3 to 0 eV": 0.35, "0 to 0.3 eV": 0.41, "0 to 1.5 eV": 0.46}, "shares_at_the_fermi_level_percent": {"Cr 3d": 47, "Ni 3d": 26, "Al 3p": 20, "the rest": 7}, "states_at_the_fermi_level_per_eV_per_atom_of_its_element": {"Cr 3d": 0.77, "Ni 3d": 0.42, "Al 3p": 0.16}}, "structure": {"cell": {"a": 4, "c": 3.218}, "sites": [["Cr", "1a", 0, 0, 0], ["Ni", "1c", 0.5, 0.5, 0], ["Al", "2e", 0, 0.5, 0.5]], "relaxed_in": "r²SCAN", "starting_structure": "a calculated one from the Alexandria database"}, "ground_state": {"method": "r²SCAN", "program": "our DFT code", "energy_above_hull_meV_per_atom": 97, "magnetic_order": "antiferromagnetic", "kind_of_order_is_decided_in_this_method": false}, "notes_on_the_results": {"notes": ["Within 1.5 eV of the Fermi level the density of states, per eV and atom and averaged over about 0.1 eV, is highest (1.32) at the lower end of that range. Within 1.5 eV of the Fermi level it is lowest (0.31) at +0.85 eV.", "The remaining notes are on the crystal's structure and ground state.", "Another structure of this formula, one built by analogy with a form of MnNiAl₂, in space group P4/mmm too but with its atoms arranged differently, lies 53 meV per atom below the crystal.", "The magnetic order is undecided, since the lowest states are too close to rank with confidence."]}, "run_times": {"this_property": ["Our DFT code, r²SCAN single point with density of states (8 atoms, 486 k-points, 2,890-point k-mesh for the density of states, spin-polarised): 16 s on 16 vCPUs (AMD EPYC)."]}}